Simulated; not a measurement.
{"subject": "a clean grain boundary", "material": "Ir (fcc)", "boundary": "Σ43 (761)[-111] symmetric tilt boundary", "method": "Plane-wave PAW DFT in our DFT code, at 0 K, without vibrations or spin–orbit coupling. The cell is a periodic bicrystal of 116 atoms, with two equivalent boundaries about 12 Å apart. r²SCAN relaxed its atoms (to 0.01 eV/Å, from a shaken start in place of the program's test for saddles) and its third vector, with the other two held at r²SCAN's bulk lattice. The boundary's energy is the bicrystal's excess over the perfect crystal, on the same k-points in the plane. The work of separation is the energy to part one boundary into two faces in the same repeat, so it has no plastic work and no larger reconstruction. The faces are as the cut leaves them, and may keep part of the boundary. r²SCAN relaxed the faces on a coarser mesh, and their energy is on the bicrystal's. The values in PBEsol and RPBE are single points on r²SCAN's structures, scaled evenly to each method's own bulk volume. The bicrystal's mesh has 48 k-points, a Gaussian smearing of 0.15 eV is extrapolated to none, and the smooth cutoff's middle is 570 eV in r²SCAN, 450 eV in PBEsol and 450 eV in RPBE. The search for lower electronic states was on for these energies.", "search": "Potentials only proposed the structures. 815 trials, many with annealing, varied the grains' slide and the boundary's number of atoms, in repeats of up to 2 coincidence cells. Most ran on the learned potential NEP89, and the learned potential PET-MAD ranked the best. The first two searches, which were independent, ended on the same energy. r²SCAN relaxed 4 candidates, and this is the lowest that ended soundly, or the simplest within 0.003 J/m² plus 0.7% of it. The cut is the weakest that the potential found among 108 flat and wavy ones, with the two weakest compared in r²SCAN.", "lab_check": "This sort missed its lab check, of clean boundaries in metals. The median of three of our higher-energy boundaries stood for a polycrystal. The energies were measured hot, and ours are at 0 K. Works of separation are unchecked.", "our_tests": "These are of samples from all our crystals. Of 62 boundaries searched again, about three times as long and from other seeds, 4 fell by 3 to 5% in energy and no other by over 1%. In 30, grains 1.7 times as thick changed the energy by 1.3% on average (at most 6.5%), and the excess volume by 0.03 Å (10% of its mean). Relaxing 13 again, with no symmetry and the program's own tolerances and test for saddles, left 12 within 0.5%, while one grain of the other transformed. On six, VASP's r²SCAN was within 3% of our DFT code's in the work of separation, and in the energy within 4%, or 0.003 J/m² for a twin of 0.02.", "doubts": ["Some of these results are doubtful; see the notes after them."], "geometry": {"relation": "The upper grain is the lower one turned by 180° about the boundary's normal.", "disorientation_deg": 15.2, "lower_grain's_directions": {"x": "[-111]", "y": "[5 -8 13]"}, "r²SCAN_lattice_constants_A": [3.845, 3.845, 3.845], "in_series": ["symmetric tilt about [-111], at 15.2° (the tilt angle, which is 0° on (110))"]}, "boundary_energy_J_m2": {"r²SCAN": 1.701, "PBEsol": 1.814, "RPBE": 1.544}, "work_of_separation_J_m2": {"r²SCAN": 4.64, "PBEsol": 4.97, "RPBE": 3.77}, "agreement": "The methods agree on the sign of the boundary's energy, and span 16% of r²SCAN's value. The methods agree on the sign of the work of separation, and span 26% of r²SCAN's value.", "r²SCAN_form": {"about": "A bond joins atoms within 3.28 Å. An atom is disturbed if its nearest shells, of twelve or more atoms, lie, as a root mean square, over a tenth of the shortest bond from their places in either grain. A hole's radius is the distance from its middle to the nearest nucleus. Counts are for one boundary.", "excess_volume_A3_per_A2": 0.29, "repeat_in_coincidence_cells": 1, "repeat's_area_A2": 68.5, "the_boundary's_plane_is": "a mirror", "disturbed_atoms_per_nm2": 27.7, "net_bonds_missing_per_nm2": 13.1, "bonds_cut_in_separation_per_nm2": 52.5, "shortest_distances_A": {"bicrystal": {"Ir–Ir": 2.48}, "bulk": {"Ir–Ir": 2.72}}, "roomiest_hole's_radius_A": {"bicrystal": 2.13, "bulk": 1.92}}, "r²SCAN_sites": {"about": "The 12 most disturbed of the boundary's unlike sites, and then the bulk's.", "columns": ["element", "height_over_the_boundary_A", "in_each_repeat", "bonds", "shortest_bond_A", "mean_bond_A", "voronoi_volume_A3", "bader_charge_e"], "rows": [["Ir", 0.0, 1, 10, 2.65, 2.8, 17.2, 0.02], ["Ir", 0.0, 1, 9, 2.48, 2.65, 15.2, -0.03], ["Ir", 0.0, 1, 11, 2.55, 2.66, 13.9, -0.01], ["Ir", 1.25, 2, 11, 2.49, 2.68, 14.2, -0.04], ["Ir", 0.0, 1, 11, 2.52, 2.85, 16.7, 0.02], ["Ir", 2.46, 2, 10, 2.48, 2.65, 14.5, -0.02], ["Ir", 1.88, 2, 11, 2.61, 2.77, 15.6, 0.0], ["Ir", 0.0, 1, 13, 2.65, 2.86, 15.8, 0.0], ["Ir", 1.61, 2, 12, 2.67, 2.79, 15.3, 0.0], ["Ir", 2.59, 2, 11, 2.6, 2.69, 14.5, 0.01], ["Ir", 0.0, 1, 12, 2.72, 2.77, 15.0, -0.01], ["Ir", 3.46, 2, 11, 2.66, 2.73, 15.2, 0.01], ["Ir", "bulk", null, 12, 2.72, 2.72, 14.2, 0.0]]}, "r²SCAN_other_forms": [{"repeat_in_coincidence_cells": 2, "boundary_energy_J_m2": 1.744, "excess_volume_A3_per_A2": 0.3}, {"repeat_in_coincidence_cells": 1, "boundary_energy_J_m2": 1.758, "excess_volume_A3_per_A2": 0.37}], "r²SCAN_structure": {"about": "The relaxed bicrystal, in Cartesian Å. One boundary lies at z = 12.31, and the other at about 0.", "cell": [[6.66, 0.0, 0.0], [2.22, 10.293, 0.0], [0.0, 0.0, 24.619]], "atoms": ["Ir 2.19 6.23 0.00", "Ir 6.65 7.91 0.00", "Ir 4.43 4.62 0.00", "Ir 6.64 3.01 0.00", "Ir 4.32 9.19 0.00", "Ir 6.17 0.35 0.00", "Ir 1.97 1.42 0.00", "Ir 4.44 2.20 1.25", "Ir 2.21 3.77 1.32", "Ir 6.66 5.35 1.36", "Ir 4.44 6.92 1.42", "Ir 2.21 8.50 1.61", "Ir 6.65 9.96 1.88", "Ir 2.27 1.31 2.46", "Ir 6.66 2.85 2.59", "Ir 4.44 4.42 2.69", "Ir 2.22 6.00 2.77", "Ir 6.65 7.52 2.91", "Ir 4.43 9.06 3.07", "Ir 6.67 0.34 3.46", "Ir 4.47 1.89 3.83", "Ir 2.22 3.46 3.99", "Ir 6.66 5.03 4.09", "Ir 4.43 6.58 4.21", "Ir 2.21 8.13 4.37", "Ir 6.64 9.66 4.60", "Ir 2.23 0.95 5.03", "Ir 6.67 2.49 5.23", "Ir 4.45 4.06 5.39", "Ir 2.22 5.63 5.51", "Ir 6.65 7.18 5.64", "Ir 4.42 8.73 5.83", "Ir 0.00 0.00 6.15", "Ir 4.46 1.56 6.48", "Ir 2.23 3.11 6.67", "Ir 6.66 4.66 6.80", "Ir 4.43 6.23 6.92", "Ir 2.21 7.81 7.08", "Ir 6.65 9.34 7.28", "Ir 2.24 0.64 7.71", "Ir 6.67 2.16 7.94", "Ir 4.45 3.71 8.10", "Ir 2.22 5.26 8.21", "Ir 6.66 6.83 8.32", "Ir 4.41 8.40 8.48", "Ir 2.21 9.96 8.85", "Ir 4.45 1.23 9.24", "Ir 2.23 2.77 9.40", "Ir 6.66 4.29 9.54", "Ir 4.44 5.87 9.62", "Ir 2.22 7.45 9.72", "Ir 6.61 8.98 9.85", "Ir 2.23 0.33 10.43", "Ir 6.67 1.80 10.70", "Ir 4.44 3.37 10.89", "Ir 2.22 4.95 10.95", "Ir 6.66 6.53 10.99", "Ir 4.44 8.10 11.06", "Ir 6.69 4.06 12.31", "Ir 2.23 2.38 12.31", "Ir 4.45 5.67 12.31", "Ir 2.24 7.28 12.31", "Ir 4.56 1.10 12.31", "Ir 2.71 9.94 12.31", "Ir 6.91 8.88 12.31", "Ir 4.44 8.10 13.56", "Ir 6.66 6.53 13.63", "Ir 2.22 4.95 13.67", "Ir 4.44 3.37 13.73", "Ir 6.67 1.80 13.92", "Ir 2.23 0.33 14.19", "Ir 6.61 8.98 14.77", "Ir 2.22 7.45 14.90", "Ir 4.44 5.87 15.00", "Ir 6.66 4.29 15.08", "Ir 2.23 2.77 15.22", "Ir 4.45 1.23 15.38", "Ir 2.21 9.96 15.77", "Ir 4.41 8.40 16.14", "Ir 6.66 6.83 16.30", "Ir 2.22 5.26 16.40", "Ir 4.45 3.71 16.52", "Ir 6.67 2.16 16.67", "Ir 2.24 0.64 16.91", "Ir 6.65 9.34 17.34", "Ir 2.21 7.81 17.54", "Ir 4.43 6.23 17.70", "Ir 6.66 4.66 17.82", "Ir 2.23 3.11 17.95", "Ir 4.46 1.56 18.13", "Ir 0.00 0.00 18.46", "Ir 4.42 8.73 18.79", "Ir 6.65 7.18 18.98", "Ir 2.22 5.63 19.11", "Ir 4.45 4.06 19.23", "Ir 6.67 2.49 19.39", "Ir 2.23 0.95 19.59", "Ir 6.64 9.66 20.02", "Ir 2.21 8.13 20.25", "Ir 4.43 6.58 20.41", "Ir 6.66 5.03 20.52", "Ir 2.22 3.46 20.63", "Ir 4.47 1.89 20.79", "Ir 6.67 0.34 21.16", "Ir 4.43 9.06 21.55", "Ir 6.65 7.52 21.70", "Ir 2.22 6.00 21.85", "Ir 4.44 4.42 21.93", "Ir 6.66 2.85 22.03", "Ir 2.27 1.31 22.16", "Ir 6.65 9.96 22.74", "Ir 2.21 8.50 23.01", "Ir 4.44 6.92 23.20", "Ir 6.66 5.35 23.26", "Ir 2.21 3.77 23.30", "Ir 4.44 2.20 23.37"]}, "notes_on_the_results": {"doubts": ["The grains are distorted even in their middles (an atom's neighbours lie up to 0.15 Å from their places), so the two boundaries interact. ", "Its other forms may differ from it only in their grains' thickness."]}, "run_times": ["search for the boundary's low forms, on the learned potential NEP89 (in LAMMPS) and the learned potential PET-MAD, 2 runs: 516 to 638 s each on 16 vCPUs (AMD EPYC).", "r²SCAN relaxation of the bulk, in our DFT code (1 atoms): 14 s on 16 vCPUs (AMD EPYC).", "r²SCAN relaxation of one form of the boundary, with single points of it and of the perfect crystal, in our DFT code, 3 runs (114 to 116 atoms): 816 to 953 s each on 16 vCPUs (AMD EPYC).", "r²SCAN relaxation of one form of the boundary, with single points of it and of the perfect crystal, in our DFT code (230 atoms): 1,265 s on 32 vCPUs (AMD EPYC).", "r²SCAN single points of the bicrystal and the perfect crystal, in our DFT code, 3 runs (114 to 230 atoms): 1,223 to 1,786 s each on 32 vCPUs (AMD EPYC).", "search for the weakest cut, on the learned potential PET-MAD (116 atoms): 134 s on 16 vCPUs (AMD EPYC).", "r²SCAN relaxation and single point of the cleaved cell, in our DFT code, in which at least one calculation stopped for want of memory, 2 runs (116 atoms): 2,964 to 3,393 s each on 32 vCPUs (AMD EPYC).", "r²SCAN relaxation and single point of the cleaved cell, in our DFT code, 2 runs (116 atoms): 2,755 to 3,361 s each on 32 vCPUs (AMD EPYC).", "PBEsol relaxation of the bulk, in our DFT code (1 atoms): 16 s on 16 vCPUs (AMD EPYC).", "PBEsol single points of the bicrystal and the perfect crystal, in our DFT code (59 atoms): 561 s on 16 vCPUs (AMD EPYC).", "PBEsol single point of the cleaved cell, in our DFT code (116 atoms): 614 s on 32 vCPUs (AMD EPYC).", "RPBE relaxation of the bulk, in our DFT code (1 atoms): 12 s on 16 vCPUs (AMD EPYC).", "RPBE single points of the bicrystal and the perfect crystal, in our DFT code (59 atoms): 734 s on 16 vCPUs (AMD EPYC).", "RPBE single point of the cleaved cell, in our DFT code (116 atoms): 478 s on 32 vCPUs (AMD EPYC)."]}